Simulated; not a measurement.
{"formula": "CsInSiO4", "space_group": "Imm2", "property": "spin–orbit splittings at the band edges", "method": {"name": "r²SCAN with spin–orbit coupling", "program": "dft", "known_error": "In our tests on 11 semiconductors with no atom heavier than tellurium, r²SCAN's split-off energies were typically 5% under the measured ones (in Carrier and Wei, arXiv:cond-mat/0403409), while its gaps are usually too narrow, and its spin splittings have had only one test against measurement (Sakano et al., arXiv:1205.3005)."}, "notes": ["The bands, and so the gap, were made self-consistent with spin–orbit coupling, with no atom moved.", "Coordinates of k are in the reciprocal axes of the conventional cell.", "The remaining notes are on the crystal's structure and ground state.", "The gap in r²SCAN is typically 20 to 30% too narrow, by our tests."], "values": {"r²SCAN_gap_without_the_coupling_eV": 3.33, "r²SCAN_gap_with_the_coupling_eV": 3.33, "valence_top_at": "zone-boundary point k = (0, 0, 1)", "conduction_bottom_at": "Γ", "valence_spin_splitting_meV": 0, "valence_spin_splitting_coefficient_α_eV_Å": "under 0.05", "conduction_spin_splitting_meV": 0, "conduction_spin_splitting_coefficient_α_eV_Å": "under 0.05"}, "structure": {"cell": {"a": 5.76, "b": 9.497, "c": 9.549}, "sites": [["Cs", "2a", 0, 0, 0], ["Cs", "2b", 0, 0.5, 0.167], ["In", "4d", 0, 0.1876, 0.4382], ["Si", "4d", 0, 0.3361, 0.7542], ["O", "2a", 0, 0, 0.5352], ["O", "2b", 0, 0.5, 0.8141], ["O", "4d", 0, 0.3427, 0.5852], ["O", "8e", 0.2285, 0.2553, 0.8131]], "relaxed_in": "r²SCAN", "starting_structure": "a calculated one, made by putting other elements into a structure from the Materials Project or the Crystallography Open Database and relaxing it with the learned potential PET-OMat"}, "ground_state": {"method": "r²SCAN", "program": "dft", "energy_above_hull_meV_per_atom": 51, "magnetic_order": "none"}, "notes_on_the_results": {"notes": ["Without the coupling, neither edge is a threefold level that lies clear of the other bands, so no split-off energy is given.", "Spins at the valence edge: the band's two branches lie within 1 meV of each other. Near the zone-boundary point k = (0, 0, 1) they have no splitting that is linear in k, or one with a coefficient under 0.05 eV Å.", "Spins at the conduction edge: the band's two branches lie within 1 meV of each other. Near Γ they have no splitting that is linear in k, or one with a coefficient under 0.05 eV Å."]}, "run_times": {"this_property": ["r²SCAN+SOC single point with band energies (14 atoms, 32 k-points, with a search for the band edges over many further k-points): 29 s on 16 vCPUs (Intel Xeon)."]}}